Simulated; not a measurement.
{"formula": "Mg2SiO4", "space_group": "Pnma", "property": "Seebeck coefficient against doping and temperature", "of": {"carriers": "holes"}, "method": {"name": "Boltzmann equation at a constant relaxation time, on HSE06's bands with spin–orbit coupling, as our own script fitted them to its levels and r²SCAN's", "program": "Our DFT code and BoltzTraP2 26.3.1", "known_error": "In our only tests with gaps over 1 eV in r²SCAN, on three oxides and TiCoSb, whose gaps reach 2.2 eV, it fell short of all 14 measured coefficients, typically by a third. Our checks add no k-points between the lines that a note describes, so a value can occasionally be off by several times what they show, above all where many bands cross near an edge, as in a supercell."}, "notes": ["Each mass is that of one parabolic band with as many holes and the same conductivity or Seebeck coefficient.", "The values without an axis are for grains of all orientations side by side.", "While one sign of carrier conducts, the coefficient depends on how the relaxation time changes with energy, and not on its length. The second set of values has scattering in proportion to the density of states, which in doped crystals missed measurements by more, nearly always falling short, and sometimes had the wrong sign.", "The highest power factor is sought among the dopings of 10¹⁷ to 10²¹ per cm³ that give the coefficient the carriers' own sign, and leave the Fermi level within 0.5 eV of the gap.", "Doping only moves the Fermi level in the static crystal's bands, which is crude at 10²¹ per cm³. Phonon drag and polarons are left out, and whether the crystal can be so doped or so heated isn't calculated.", "The remaining notes are on the crystal's structure and ground state.", "The gap in r²SCAN is typically 20 to 30% too narrow, by our tests."], "caution": "The crystal's structure or ground state is in some doubt; see the notes after the results.", "values": {"net_doping_per_cm3": [1e+18, 1e+19, 1e+20, 1e+21], "seebeck_coefficient_microvolt_per_K": {"300 K": [606, 408, 218, 73], "600 K": [700, 502, 306, 129], "900 K": [753, 555, 358, 170]}, "seebeck_coefficient_with_scattering_by_density_of_states_microvolt_per_K": {"300 K": [552, 355, 166, 24], "600 K": [637, 438, 243, 64], "900 K": [690, 491, 294, 104]}, "seebeck_coefficient_by_axis_microvolt_per_K": {"a": {"300 K": [606, 408, 218, 74], "600 K": [697, 499, 303, 122], "900 K": [744, 546, 349, 157]}, "b": {"300 K": [607, 409, 219, 76], "600 K": [707, 508, 313, 140], "900 K": [764, 565, 368, 181]}, "c": {"300 K": [601, 403, 212, 62], "600 K": [688, 490, 294, 116], "900 K": [752, 554, 357, 175]}}, "conductivity_over_relaxation_time_1e18_per_ohm_m_s": {"300 K": [0.012, 0.12, 1.2, 9.7], "600 K": [0.0098, 0.097, 0.95, 7.9], "900 K": [0.0071, 0.071, 0.7, 5.9]}, "conductivity_over_relaxation_time_by_axis_1e18_per_ohm_m_s": {"a": {"300 K": [0.017, 0.17, 1.7, 14], "600 K": [0.014, 0.14, 1.4, 11], "900 K": [0.0099, 0.099, 0.97, 8.1]}, "b": {"300 K": [0.014, 0.14, 1.4, 11], "600 K": [0.012, 0.12, 1.1, 9.7], "900 K": [0.0088, 0.088, 0.87, 7.6]}, "c": {"300 K": [0.005, 0.05, 0.48, 3.6], "600 K": [0.0037, 0.037, 0.36, 2.8], "900 K": [0.0026, 0.026, 0.26, 2.1]}}, "fermi_level_below_the_valence_band_top_eV": {"300 K": [-0.12, -0.06, 0.01, 0.13], "600 K": [-0.3, -0.18, -0.06, 0.1], "900 K": [-0.51, -0.33, -0.15, 0.05]}, "conductivity_mass_in_electron_masses": {"300 K": [2.3, 2.3, 2.4, 2.9], "600 K": [2.9, 2.9, 3.0, 3.6], "900 K": [4.0, 4.0, 4.0, 4.7]}, "seebeck_mass_in_electron_masses": {"300 K": [2.4, 2.4, 2.4, 2.5], "600 K": [2.5, 2.5, 2.5, 2.5], "900 K": [2.5, 2.5, 2.5, 2.4]}, "highest_power_factor_over_relaxation_time_1e10_W_per_m_K2_s": {"300 K": 6.5, "600 K": 14, "900 K": 17}, "doping_at_that_power_factor_per_cm3": {"300 K": 3e+20, "600 K": 6e+20, "900 K": 9e+20}, "seebeck_coefficient_at_that_power_factor_microvolt_per_K": {"300 K": 140, "600 K": 166, "900 K": 181}, "gap_of_these_bands_eV": 6.69}, "structure": {"cell": {"a": 10.184, "b": 5.974, "c": 4.752}, "sites": [["Mg", "4a", 0, 0, 0], ["Mg", "4c", 0.2232, 0.25, 0.4913], ["Si", "4c", 0.4062, 0.25, 0.9259], ["O", "4c", 0.0535, 0.25, 0.7221], ["O", "4c", 0.4085, 0.25, 0.2659], ["O", "8d", 0.163, 0.5326, 0.2764]], "relaxed_in": "r²SCAN", "starting_structure": "a measured one from the Crystallography Open Database"}, "ground_state": {"method": "r²SCAN", "program": "our DFT code", "energy_above_hull_meV_per_atom": 0, "magnetic_order": "none"}, "notes_on_the_results": {"notes": ["The bands are r²SCAN's, corrected by a fit to HSE06's own levels at 38 k-points. Near the edges the fit misses a point that is left out of it by about 1 meV, on average.", "The bands have a gap of 6.69 eV, against a gap of 5.66 eV in r²SCAN with spin–orbit coupling.", "Within 0.3 eV of their top, the valence bands have maxima at Γ (one valley) and at the zone-boundary point k = (0.5, 0, 0.5) (one valley, 0.22 eV lower). Here k is in the reciprocal axes of the conventional cell. Valleys with a barrier of under 15 meV between them count as one. Where two bands cross, the interpolation can make the crossing look like a valley.", "The sums count the calculated bands' states within 1.2 eV of the band edges, with BoltzTraP2's limit on the Fermi function's argument (fd._FD_XMAX) set to 60. For the second set, our script finds the mean squared velocity at each energy in bins of 0.005 meV, on up to eight randomly shifted k-meshes.", "BoltzTraP2 interpolated the bands from 432 k-points that symmetry leaves distinct, and misses further points near the edges by about 1 meV. The crystal's lattice planes lie up to 10.2 Å apart, so each k-point near a band edge was put on a line of 16 across the zone, at right angles to those planes. As a check, the sums were repeated with lines of half as many, and with a Fourier series that is smoother from one line to the next, each time with other random shifts. That changes the given tables of Seebeck coefficients and conductivities by 5% or less, with a coefficient's size taken as at least 86 μV/K and at most 500.", "The remaining notes are on the crystal's structure and ground state.", "Only estimates put some other structures of this formula higher, so one may still be lower. They rest partly on a stored DFT result in ABINIT's r²SCAN, shifted by a fit to the scale of our DFT code's r²SCAN, and partly on structures that a learned potential relaxed, and DFT didn't."]}, "run_times": {"this_property": ["Our DFT code, r²SCAN+SOC single point with band energies, 9 runs (28 atoms, 36 k-points): from 15 s (bands at 8 k-points) to 1.8 min (bands at 68 k-points) on 16 vCPUs, summing to 8.2 min.", "Gaussian-process model of a hybrid's correction to the bands, 3 runs: 1 to 2 s each on 4 vCPUs (AMD EPYC), summing to 5 s.", "Our DFT code, HSE06+SOC single point with band energies, 4 runs (28 atoms, 18 k-points, light settings): from 82 s (bands at 9 k-points) to 91 s (bands at 6 k-points) on 32 vCPUs (AMD EPYC), summing to 5.7 min.", "BoltzTraP2, band interpolation and Boltzmann transport, 3 runs (28 atoms, 18 bands): from 27 s to 36 s (both of those: 432 irreducible k-points) on 4 vCPUs (AMD EPYC), summing to 96 s.", "BoltzTraP2, band interpolation and search for valleys (28 atoms, 18 bands, 97 irreducible k-points): 4 s on 4 vCPUs (AMD EPYC).", "Together these used 5.3 vCPU-hours."]}}